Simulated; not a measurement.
{"formula": "CdS", "space_group": "P6_3mc", "property": "relaxed structure and ground state", "method": {"name": "PBE", "program": "VASP 6.6.1", "in_general": "The crystal is relaxed with density functional theory in VASP, a plane-wave PAW code, using PBE, a GGA functional, with spin. DFT starts from a learned potential's guess (PET-MAD or PET-OMat) where that lies near the starting structure, and from the starting structure too where the guess goes far. A few collinear magnetic orders are tried wherever a moment survives, and the relaxation keeps the starting symmetry unless such an order lowers it. All this is at 0 K, for perfectly ordered crystals, without zero-point energy, spin–orbit coupling, a Hubbard U or long-range dispersion forces. VASP gives the energies, forces and stresses, and our own optimiser moves the atoms and the cell, with the stress corrected for the finite cutoff."}, "values": {"volume_Å3_per_atom": 26.01, "density_g_per_cm3": 4.61, "formation_energy_eV_per_atom": -0.655, "band_gap_eV": 1.11, "least_direct_gap_eV": 1.11, "magnetic_order": "none"}, "structure": {"cell": {"a": 4.195, "c": 6.826}, "sites": [["Cd", "2b", "1/3", "2/3", 0], ["S", "2b", "1/3", "2/3", 0.3765]], "relaxed_in": "PBE", "starting_structure": "a measured one from the Crystallography Open Database", "before_relaxation": {"space_group": "P6_3mc", "cell": {"a": 4.15, "c": 6.737}, "sites": [["Cd", "2b", "1/3", "2/3", 0], ["S", "2b", "1/3", "2/3", 0.375]]}}, "measured": ["Measured at an unlisted temperature: a = 4.150 Å and c = 6.737 Å (Ulrich and Zachariasen, Zeitschrift für Kristallographie, 1925; COD 1011054). Cells that old were often given in kX units, and so may be 0.2% too short. The relaxed volume is 3.5% larger. In the measured cell, the relaxed fractional coordinates put every atom within 0.01 Å of its measured place."], "notes_on_the_results": {"notes": ["Relaxed CdS: space group P6_3mc, 4 atoms in the primitive cell, 26.01 Å³ per atom, 4.61 g/cm³", "Neighbours: Cd has 4 S (3 at 2.56 and 1 at 2.57 Å) [CdS₄ tetrahedron]. S has 4 Cd (3 at 2.56 and 1 at 2.57 Å).", "Formation energy: −0.655 eV per atom, from hcp Cd (space group P6_3/mmc) and orthorhombic S₈ (space group Fddd).", "Magnetism: no moments survive from a start with parallel spins.", "Band gap (PBE): 1.11 eV, direct, at Γ."]}, "run_times": {"this_calculation": ["VASP, PBE single point, 2 runs (4 atoms): 12 s (245 k-points) and 15 s (75 k-points, spin-polarised, light settings) on 16 vCPUs (AMD EPYC).", "The learned potential PET-OMat, finite-difference Hessian to precondition DFT's relaxation (4 atoms): 8 s on 4 vCPUs (Intel Xeon).", "VASP, PBE relaxation (4 atoms, 75 k-points, 2 steps): 20 s on 16 vCPUs (AMD EPYC).", "VASP, PBE single point with band energies (4 atoms, 144 k-points, bands at 67 k-points): 21 s on 16 vCPUs (AMD EPYC).", "Together these used 19 vCPU-minutes."]}}